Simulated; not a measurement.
{"formula": "Hg2BeTe3", "space_group": "Cmc2_1", "property": "point defect", "of": {"defect": "Be vacancy"}, "method": {"name": "r²SCAN+rVV10 supercell at one k-point, searched from several starting structures in PBEsol, corrected for its size, and set against HSE06's band edges", "program": "VASP 6.6.1, with our DFT code for the band edges and the permittivity, and pydefect 0.10.1 for the correction", "known_error": "This sort of defect wasn't checked systematically, but donors' levels deeper than 0.1 eV were 0.4 eV from measured ones on average, and anion vacancies' 0.6 eV; formation energies were 0.5 eV off for Schottky and Frenkel pairs, nearly all in halides, and a like calculation of neutral oxygen vacancies was 0.8 eV off."}, "notes": ["Charges from +2 to −2 were calculated, in a supercell of 48 atoms whose images lie 10.5 Å apart. There, at one mean-value k-point, away from Γ, VASP relaxed 27 defect structures with PBEsol, and then, with r²SCAN+rVV10, the best at each charge that the defect held. A relaxation stops, often at its first step in the second functional, once it is predicted to gain under 4 meV more in the first or 8 meV in the second, and that gain is counted. One that runs out of steps may have up to 50 meV left. The size correction (after Kumagai and Oba) uses a static permittivity of 15.8 to 15.9 by axis.", "At a charge of 0 or above, the vacancy's holes can bond the anions around it in many ways. So further starting structures brought those anions together, or moved one towards the empty site. The most promising new structures, if any, were also relaxed in r²SCAN+rVV10, and count where it finds them clearly lower. A still lower one isn't ruled out.", "Only the nearest neighbours are listed, so longer bonds may be left out.", "The remaining notes are on the crystal's structure and ground state.", "Without spin–orbit coupling, a narrow gap in r²SCAN+rVV10 of a compound of Sb, Te, Hg or Tl can be too wide as well as too narrow.", "With spin–orbit coupling a gap in r²SCAN+rVV10 is usually too narrow, so it needn't be nearer the real one than the gap without."], "values": {"host_band_gap_eV": 1.22, "stable_charges": [0, -2], "further_charges_may_be_stable": true, "transition_levels": [{"charges": "0/-2", "above_valence_band_eV": 0.24, "below_conduction_band_eV": 0.98}], "formation_energy_with_fermi_level_at_valence_band_top_eV": {"+2": 1.24, "0": 0.96, "-1": 1.26, "-2": 1.44}, "formation_energy_with_fermi_level_in_mid_gap_eV": 0.22, "growth_for_these_energies": {"favours_the_defect": "most", "chemical_potentials_from_elements_at_0_K_eV": {"Be": -0.92}, "in_equilibrium_with": ["the phases into which the crystal would decompose, in its place", "elemental Te", "solid BeTe from the Materials Project"]}, "opposite_growth": {"chemical_potentials_from_elements_at_0_K_eV": {"Be": -0.6}, "in_equilibrium_with": ["the phases into which the crystal would decompose, in its place", "elemental Hg", "solid BeTe from the Materials Project", "solid HgTe from the Materials Project"], "adds_to_formation_energy_eV": 0.32}, "capture_of_a_carrier": {"charge_before": 0, "captures": "electron", "zero_phonon_line_eV": 0.92, "relaxation_energy_eV": 0.84, "mean_phonon_energy_meV": 11, "huang_rhys_factor": 74.9, "classical_barrier_to_nonradiative_capture_eV": 0.0, "emission_peak_if_radiative_eV": null, "emission_width_at_300_K_eV": null}}, "structure": {"cell": {"a": 13.102, "b": 7.596, "c": 7.195}, "sites": [["Hg", "8b", 0.1584, 0.1696, 0], ["Be", "4a", 0, 0.3459, 0.494], ["Te", "4a", 0, 0.3686, 0.8377], ["Te", "8b", 0.1506, 0.1866, 0.391]], "relaxed_in": "r²SCAN+rVV10", "starting_structure": "a calculated one from the Open Quantum Materials Database"}, "ground_state": {"method": "r²SCAN+rVV10", "program": "our DFT code", "energy_above_hull_meV_per_atom": 13, "magnetic_order": "none"}, "notes_on_the_results": {"notes": ["Aligned by the mean electrostatic potential, HSE06's valence-band top lies 0.22 eV below r²SCAN+rVV10's, and its conduction-band bottom 0.19 eV above r²SCAN+rVV10's, whose gap is 0.81 eV with the supercell's settings. These values leave out spin–orbit coupling, which narrows the ground state's gap by 0.25 eV. Unless it is said below, a deep level stays put while those edges move, so its depth changes by that edge's shift.", "The level (0/−2) takes more than one electron at once, but there the charge −1 lies 0.06 eV higher, so near that a negative U isn't shown. No positive state was found to be stable in the gap (though the crossing (+2/0) lies only 0.14 eV inside the valence band).", "At a charge of −2, its 4 nearest Te (at first 2.43 to 2.48 Å away) move about 0.1 Å inwards. At a charge of 0, its 4 nearest Te (at first 2.43 to 2.48 Å away) move by up to 0.6 Å inwards, and two Te have formed a bond of 2.91 Å.", "At a charge of +2 it or the atoms near it can rearrange, but the best such structure that was found misses being stable by 0.28 eV where it comes nearest: one Te atom nearby moves 1.4 Å towards the site, and then has 2 Te at 2.79 to 2.82 Å and 1 Hg at 2.89 Å.", "These energies put the crystal 13 meV per atom above its competing phases of other formulas, which is within the functional's error, so it is taken as level with them, which narrows the chemical potentials' range or fixes them.", "At a charge of 0 the defect can capture an electron from the conduction-band bottom, which frees 0.92 eV. The atoms then move, by 14.4 amu^½ Å in mass-weighted distance, and give 0.84 eV to phonons, so the emission peaks at 0.08 eV. Of that relaxation, 0.04 eV is the correction for the cell's size, mostly for the ions' polarisation beyond it. The motion and its forces are only those within the cell. By the forces that set off that motion, the phonons' mean energy is 11 meV, and so the Huang–Rhys factor is 75. That makes the band 0.23 eV wide at half its height in the cold, and 0.49 eV at 300 K. The two states' parabolas cross 0.00 eV up, which is the classical barrier to capture without light. Any error in HSE06's gap passes into these energies. This capture is at the level (0/−1), 0.30 eV above the valence-band top and 0.92 eV below the conduction-band bottom. That isn't among the levels above, since the state at a charge of −1 misses being stable by 0.06 eV where it comes nearest. In that state, with one unpaired electron, its 4 nearest Te (at first 2.43 to 2.48 Å away) move about 0.15 Å inwards. Stiff modes rule the phonons' mean energy, so the Huang–Rhys factor is a lower bound. By these energies so much of what the capture frees goes to phonons that it would hardly give light, so its peak and width are only for information. In our tests in GaN, this method's emission peaks were 0.15 to 0.9 eV too low.", "With the Fermi level less than 0.50 eV below the conduction-band bottom its energy is below zero, so it would form until it had pushed the Fermi level back."]}, "run_times": {"this_property": ["Our DFT code, r²SCAN single point, 2 runs (12 atoms): 13 s (36 k-points) and 36 s (120 k-points) on 4 vCPUs (AMD EPYC).", "Our DFT code, r²SCAN single point with band energies (12 atoms, 72 k-points, bands at 76 k-points): 22 s on 16 vCPUs (Intel Xeon).", "Our DFT code, r²SCAN single point with band energies, 2 runs (12 atoms, bands at 4 k-points): 16 s (64 k-points) and 22 s (72 k-points) on 4 vCPUs.", "Our DFT code, HSE06 single point with band energies (12 atoms, 48 k-points, bands at 1 k-point): 4.3 min on 16 vCPUs (AMD EPYC).", "Our DFT code, r²SCAN DFPT Γ-point phonons, permittivity and Born charges with their ground state (12 atoms, 72 k-points, further k-points of its own for the field's response): 1.9 min on 16 vCPUs (AMD EPYC).", "pydefect, finite-size charge corrections, 23 runs: 2 to 4 s each on 4 vCPUs (AMD EPYC), summing to 57 s.", "Its runs, timed or not, include those on the perfect crystal, and any on an element, but not those behind its hull of competing phases."]}}